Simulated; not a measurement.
{"formula": "RuRh3Al4", "space_group": "Pmmm", "property": "plasma frequency and Fermi velocity", "method": {"name": "r²SCAN", "program": "The DFT code and BoltzTraP2 26.3.1", "known_error": "In our tests on 28 metals, its plasma frequencies missed the measured ones by 13% in the median and were mostly too high, most of all in the magnets Fe and FeSn, at 1.7 and 2.6 times the measured."}, "notes": ["BoltzTraP2 interpolated the bands from 336 irreducible k-points. The sums over the Fermi surface are at 300 K, without spin–orbit coupling. The plasma frequency is Drude's, unscreened. All electrons are taken to have one mean free path λ, which isn't calculated. Correlations that make electrons heavier are left out."], "structure": {"cell": {"a": 2.985, "b": 4.201, "c": 8.408}, "sites": [["Ru", "1a", 0, 0, 0], ["Rh", "1c", 0, 0, 0.5], ["Rh", "2r", 0, 0.5, 0.254], ["Al", "1f", 0.5, 0.5, 0], ["Al", "1h", 0.5, 0.5, 0.5], ["Al", "2s", 0.5, 0, 0.2454]], "relaxed_in": "r²SCAN", "starting_structure": "a calculated one from the Alexandria database"}, "values": {"plasma_frequency_eV": 4.84, "rms_fermi_velocity_1e5_m_per_s": 8.41, "resistivity_times_mean_free_path_1e-16_ohm_m2": 18.7, "lowest_plasma_frequency_eV": 4.73, "highest_plasma_frequency_eV": 5.04, "resistivity_times_mean_free_path_along_best_axis_1e-16_ohm_m2": 17.4, "resistivity_times_mean_free_path_along_worst_axis_1e-16_ohm_m2": 20.7}, "ground_state": {"method": "r²SCAN", "program": "dft", "energy_above_hull_meV_per_atom": 0, "magnetic_order": "none"}, "notes_on_the_results": {"notes": ["The plasma frequency is 5.04 eV along b, 4.76 along a and 4.73 along c, with a root mean square of 4.84. On their own k-mesh, these sums have 0.17 states per eV and atom at the Fermi level.", "The resistivity times λ is 17.4 × 10⁻¹⁶ Ω m² along b, 18.4 along a and 20.7 along c, with a harmonic mean of 18.7."]}, "run_times": {"this_property": ["r²SCAN single point with band energies (8 atoms, 420 k-points, bands at 138 k-points): 20 s on 4 vCPUs (AMD EPYC).", "r²SCAN single point with band energies, 2 runs (8 atoms, 420 k-points): 10 s (bands at 336 k-points) and 10 s (bands at 320 k-points) on 16 vCPUs (AMD EPYC).", "BoltzTraP2, band interpolation and Boltzmann transport, 2 runs (8 atoms, 6 bands): 12 s (336 irreducible k-points) and 15 s (138 irreducible k-points) on 4 vCPUs (AMD EPYC).", "Together these used 8.5 vCPU-minutes."]}}